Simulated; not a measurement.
{"formula": "NaBBr3", "space_group": "P2_1/c", "property": "spin–orbit splittings at the band edges", "method": {"name": "r²SCAN with spin–orbit coupling", "program": "dft", "known_error": "In our tests on 11 semiconductors with no atom heavier than tellurium, r²SCAN's split-off energies were typically 5% under the measured ones (in Carrier and Wei, arXiv:cond-mat/0403409), while its gaps are usually too narrow, and its spin splittings have had only one test against measurement (Sakano et al., arXiv:1205.3005)."}, "notes": ["The bands, and so the gap, were made self-consistent with spin–orbit coupling, with no atom moved.", "The crystal has an inversion, which with time reversal keeps every level twofold, so no band's spins are split.", "Coordinates of k are in the reciprocal axes of the conventional cell.", "The remaining notes are on the crystal's structure and ground state.", "The gap of a halide in r²SCAN+rVV10 is typically 25 to 35% too narrow, by our tests."], "structure": {"cell": {"a": 6.71, "b": 7.334, "c": 11.816, "beta": 123.68}, "sites": [["Na", "4e", 0.2142, 0.1084, 0.2578], ["B", "4e", 0.0976, 0.5848, 0.0479], ["Br", "4e", 0.082, 0.2022, 0.9315], ["Br", "4e", 0.2631, 0.6925, 0.9591], ["Br", "4e", 0.36, 0.0049, 0.7395]], "relaxed_in": "r²SCAN+rVV10", "starting_structure": "a calculated one from the Alexandria database"}, "values": {"r²SCAN_gap_without_the_coupling_eV": 4.88, "r²SCAN_gap_with_the_coupling_eV": 4.85, "valence_top_at": "near k = (0, 0.42, 0)", "conduction_bottom_at": "zone-boundary point k = (0.5, 0, 0)", "valence_spin_splitting_meV": 0, "valence_spin_splitting_coefficient_α_eV_Å": 0, "conduction_spin_splitting_meV": 0, "conduction_spin_splitting_coefficient_α_eV_Å": 0}, "ground_state": {"method": "r²SCAN+rVV10", "program": "dft", "energy_above_hull_meV_per_atom": 44, "magnetic_order": "none"}, "notes_on_the_results": {"notes": ["Without the coupling, neither edge is a threefold level that lies clear of the other bands, so no split-off energy is given."]}, "run_times": {"this_property": ["r²SCAN single point (20 atoms, 24 k-points): 12 s on 4 vCPUs (Intel Xeon).", "r²SCAN single point (20 atoms, 90 k-points): 5 s on 16 vCPUs (AMD EPYC).", "r²SCAN single point with band energies, 2 runs (20 atoms, 24 k-points): 8 s (bands at 31 k-points) and 13 s (bands at 71 k-points) on 16 vCPUs (Intel Xeon).", "r²SCAN single point with band energies (20 atoms, 24 k-points, bands at 10 k-points): 16 s on 4 vCPUs (Intel Xeon).", "r²SCAN+SOC single point with band energies (20 atoms, 24 k-points, with a search for the band edges over many further k-points): 19 s on 16 vCPUs (Intel Xeon).", "Together these used 14 vCPU-minutes."]}}